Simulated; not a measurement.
{"formula": "BaSrS2", "space_group": "R3m", "property": "effective masses", "method": {"name": "r²SCAN+rVV10 without spin–orbit coupling or phonons, as the bare bands' conductivity masses, averaged over each edge's carriers at 300 K", "program": "The DFT code and BoltzTraP2 26.3.1", "known_error": "In our tests against HSE06 with spin–orbit coupling, r²SCAN's mean masses were 8% off for the electrons of 12 semiconductors and 13% off for the holes of nine, which were mostly too light."}, "notes": ["A carrier's mass is the harmonic mean over directions.", "The distance to the next band is the least at one k-point, among the states within 0.1 eV of the edge.", "Coordinates of k are in the reciprocal axes of the conventional cell.", "The remaining notes are on the crystal's structure and ground state.", "The gap in r²SCAN+rVV10 is typically 20 to 30% too narrow, by our tests."], "caution": "The crystal's structure or ground state is in some doubt; see the notes after the results.", "structure": {"cell": {"a": 4.28, "c": 22.439}, "sites": [["Ba", "3a", 0, 0, 0], ["Sr", "3a", 0, 0, 0.169], ["S", "3a", 0, 0, 0.5796], ["S", "3a", 0, 0, 0.7566]], "relaxed_in": "r²SCAN+rVV10", "starting_structure": "a calculated one from the Alexandria database"}, "values": {"electron_mass_mₑ": 0.61, "electron_masses_by_direction_mₑ": {"in the ab plane": 0.59, "along c": 0.63}, "electron_density_of_states_mass_mₑ": 1.4, "effective_density_of_conduction_states_at_300_K_per_cm3": 4.1e+19, "conduction_bottom_at": "zone-boundary point k = (0, 0.5, 1)", "distance_to_the_next_conduction_band_eV": 2.05, "hole_mass_mₑ": 0.65, "hole_masses_by_direction_mₑ": {"in the ab plane": 1.3, "along c": 0.32}, "hole_density_of_states_mass_mₑ": 0.77, "effective_density_of_valence_states_at_300_K_per_cm3": 1.7e+19, "valence_top_at": "Γ", "distance_to_the_next_valence_band_eV": 0.23}, "ground_state": {"method": "r²SCAN+rVV10", "program": "dft", "energy_above_hull_meV_per_atom": 85, "magnetic_order": "none"}, "notes_on_the_results": {"notes": ["The remaining notes are on the crystal's structure and ground state.", "Another structure of this formula, one from Alexandria in space group R-3m, lies 72 meV per atom below the crystal."]}, "run_times": {"this_property": ["r²SCAN+rVV10 single point with band energies, 6 runs (4 atoms, 81 k-points): from 8 s (bands at 58 k-points) to 19 s (bands at 320 k-points) on 4 vCPUs (Intel Xeon), summing to 80 s.", "BoltzTraP2, band interpolation and Boltzmann transport (4 atoms, 4 bands, 534 irreducible k-points): 30 s on 4 vCPUs (Intel Xeon).", "Together these used 7.3 vCPU-minutes."]}}